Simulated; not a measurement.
{"formula": "Al2TeS2", "space_group": "I4_1md", "property": "refractive index and optical absorption", "method": {"name": "r²SCAN+rVV10 by independent particles, moved to HSE06's gap, without excitons, local fields, phonons or spin–orbit coupling", "program": "dft", "known_error": "In our tests on 54 crystals with direct gaps over 1.2 eV, it missed the refractive index measured below the gap by 3% on average, while Abbe numbers were about a quarter too high, and absorption near the edge was often only half the measured."}, "notes": ["The onsets share the error of HSE06's gap. In our tests on 150 semiconductors to which it gave 1 to 4 eV, HSE06 missed the measured gap by 0.3 eV on average, and was up to about 1 eV too narrow in ionic ones.", "The remaining notes are on the crystal's structure and ground state.", "The gap in r²SCAN+rVV10 is typically 20 to 30% too narrow, by our tests."], "caution": "Some of these results are doubtful; see the notes after them.", "structure": {"cell": {"a": 7.061, "c": 10.098}, "sites": [["Al", "8b", 0, 0.2178, 0], ["Te", "4a", 0, 0, 0.5903], ["S", "8b", 0, 0.2592, 0.2234]], "relaxed_in": "r²SCAN+rVV10", "starting_structure": "a calculated one, made by putting other elements into a structure from the Materials Project or the Crystallography Open Database and relaxing it with the learned potential PET-OMat"}, "values": {"refractive_index_at_long_wavelengths": 2.35, "electronic_permittivity": 5.5, "refractive_index_at_589_nm": 2.47, "refractive_index_at_589_nm_by_polarisation": {"across c": 2.47, "along c": 2.48}, "birefringence_at_long_wavelengths": 0.013, "birefringence_at_589_nm": 0.01, "abbe_number": 14, "onset_of_direct_absorption_at_1_per_μm_eV": 3.66, "onset_above_band_gap_eV": 0.14, "onset_of_direct_absorption_at_10_per_μm_eV": 3.79, "direct_absorption_at_589_nm_per_μm": 0, "efficiency_of_an_ideal_solar_cell_0.5_μm_thick_by_direct_absorption_percent": 0.7}, "ground_state": {"method": "r²SCAN+rVV10", "program": "dft", "energy_above_hull_meV_per_atom": 0, "magnetic_order": "none"}, "notes_on_the_results": {"notes": ["Every transition is moved up by 0.43 eV, which makes the least direct gap 3.63 eV, as in HSE06. The band gap in HSE06 is 3.52 eV, and without phonons nothing is absorbed between the two.", "The transition across r²SCAN+rVV10's least direct gap, at Γ, is allowed: its Kane energy 2|p|²/m is 1.94 eV, as a mean over polarisations (2.9 across c and 0.00 along c). That is summed over the 2 transitions within about 0.03 eV of the lowest.", "The polarisations' onsets lie close together: their spread, from where one reaches 1 per μm to where all do, is 0.02 eV.", "Up to 11 eV, the mean ε₂, smoothed, has a peak of 11 at 6.2 eV.", "Spin–orbit coupling, which is left out, narrows the least direct gap by 0.16 eV, and may move the onsets by as much."]}, "run_times": {"this_property": ["HSE06 single point with band energies (10 atoms, 3×3×3 k-mesh, bands at 6 k-points): 19 s on 16 vCPUs (AMD EPYC).", "r²SCAN+rVV10 single point with independent-particle optics, 2 runs (10 atoms, 75 k-points): 23 s (1 k-point for the optics, 21 empty bands) and 81 s (47 empty bands) on 4 vCPUs (AMD EPYC).", "Together these used 12 vCPU-minutes."]}}